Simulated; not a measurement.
{"formula": "Na4UPu3S8", "space_group": "R-3m", "property": "Bader charges", "method": {"name": "r²SCAN, with Bader's analysis of the density", "program": "our DFT code", "known_error": "In our tests on over 100 crystals, our DFT code's and VASP's mean charges of an element differed by 0.01 e in the median, and by about 0.3 e at most, in perchlorates, where our DFT code's match a calculation with all the electrons."}, "notes": ["A Bader charge is not an oxidation state: in a salt it's usually smaller, and in an alloy it also counts how the atoms share the space.", "Our own script averages the atoms' charges, and gives any maximum of the density on a bond between two like atoms of a non-metal or metalloid to those atoms.", "The remaining notes are on the crystal's structure and ground state.", "A partly filled 5f shell has several states in r²SCAN, and a calculation can end in one that is up to 0.1 eV per atom above the lowest, with another gap and another ranking of the magnetic orders.", "The ground state's moments on uranium and plutonium are the spins alone, without the orbital moments that spin–orbit coupling brings. The real moments on uranium and plutonium, and their order, may be quite different, or they may vanish.", "r²SCAN puts the filled 5f levels of uranium and plutonium too high and the empty ones too low, so the real gap may be much wider than r²SCAN's.", "r²SCAN can choose the wrong magnetic order, or give one to a crystal that really has none."], "caution": "The crystal's structure or ground state is in some doubt; see the notes after the results.", "structure": {"cell": {"a": 8.184, "c": 19.778}, "sites": [["Na", "3a", 0, 0, 0], ["Na", "9e", 0.5, 0, 0], ["U", "3b", 0, 0, 0.5], ["Pu", "9d", 0.5, 0, 0.5], ["S", "6c", 0, 0, 0.2436], ["S", "18h", 0.1654, 0.8346, 0.5771]], "relaxed_in": "r²SCAN", "starting_structure": "a calculated one from the Alexandria database"}, "values": {"mean_charges_e": {"Na": 0.87, "U": 1.99, "Pu": 1.78, "S": -1.35}, "mean_basin_volumes_Å3": {"Na": 9.6, "U": 20.9, "Pu": 20.7, "S": 32.7}}, "ground_state": {"method": "r²SCAN", "program": "our DFT code", "energy_above_hull_meV_per_atom": null, "magnetic_order": "ferromagnetic", "kind_of_order_is_decided_in_this_method": false}, "notes_on_the_results": {"notes": ["The remaining notes are on the crystal's structure and ground state.", "The magnetic order is undecided, since the lowest states are too close to rank with confidence.", "The magnetic order is in doubt, since the runs that ranked the orders may have filled the orbitals differently.", "An order of the f orbitals shifts atoms by up to 0.01 Å, which is averaged out in the structure that is given.", "The f electrons can settle in several states here, and a plain start needn't reach the lowest. So after a first relaxation and search of the magnetic orders, our DFT code searched for it, on coarse settings and with no symmetry imposed. The r²SCAN structure and order were then found again, starting from that search's orbitals, which may have less symmetry than the structure that is given. A lower state may still exist, as in a larger cell. The crystal isn't compared with competing phases, since their orbitals weren't searched in that way. The ground state wasn't run with spin–orbit coupling, since such a run can't be started from chosen orbitals here."]}, "run_times": {"this_property": ["Our DFT code, r²SCAN single point with Bader charges (16 atoms, 144 k-points, spin-polarised): 13 min on 4 vCPUs (Intel Xeon)."]}}